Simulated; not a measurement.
{"formula": "Sr3AgSbO6", "space_group": "R-3c", "property": "band gap under pressure", "method": {"name": "r²SCAN, from cells of slightly less and more volume with the shape and atoms relaxed, at 0 K", "program": "dft", "known_error": "In our tests of r²SCAN on nine mostly stiff crystals without moments, the gap's dE/d ln V was on average 1.0 eV from the measured one and its dE/dP 7 meV per GPa, though a soft crystal's error per GPa can be many times that."}, "notes": ["The slopes leave out spin–orbit coupling, which can change them.", "The remaining notes are on the crystal's structure and ground state.", "r²SCAN puts Cu's and Ag's filled d levels too high, so such a compound's gap is typically 0.8 to 1.5 eV too narrow, and can close."], "values": {"gap_slope_with_pressure_meV_per_GPa": 32.2, "gap_slope_with_log_volume_eV": -3.29, "least_direct_gap_slope_with_log_volume_eV": -3.52, "hydrostatic_bulk_modulus_GPa": 102}, "structure": {"cell": {"a": 9.722, "c": 11.971}, "sites": [["Ag", "6a", 0, 0, 0.25], ["Sr", "18e", 0.348, 0, 0.25], ["Sb", "6b", 0, 0, 0], ["O", "36f", 0.0246, 0.1811, 0.4048]], "relaxed_in": "r²SCAN", "starting_structure": "a guess, made by putting other elements into another crystal's structure, and relaxing or resizing it with learned potentials"}, "ground_state": {"method": "r²SCAN", "program": "dft", "energy_above_hull_meV_per_atom": 0, "band_gap_eV": 2.47, "band_gap_with_spin_orbit_eV": 2.43, "magnetic_order": "none"}, "notes_on_the_results": {"notes": ["With 2% less and more volume (steps of 0.02 in ln V), and the shape and atoms relaxed, the pressure changes by +2.14 and −1.94 GPa, which is a bulk modulus of 102 GPa. Each 1% of volume changes a by 0.36% and c by 0.27%.", "The r²SCAN gap changes by +66 meV when squeezed and by −65 meV when stretched, so dE/d ln V is −3.29 eV and dE/dP is 32.2 meV per GPa.", "The least direct gap changes by +71 meV when squeezed and by −70 meV when stretched, so its dE/d ln V is −3.52 eV and its dE/dP is 34.5 meV per GPa."]}, "run_times": {"this_property": ["r²SCAN relaxation in a fixed cell, 5 runs (22 atoms, 128 k-points): from 10 s (1 step) to 23 s (3 steps) on 16 vCPUs (AMD EPYC), summing to 86 s.", "r²SCAN single point with band energies, 3 runs (22 atoms, 32 k-points, bands at 24 k-points): 19 to 20 s each on 4 vCPUs (AMD EPYC), summing to 58 s.", "Together these used 27 vCPU-minutes."]}}